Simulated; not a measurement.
{"material": "amorphous Si₆₀Al₄₀ oxynitride with 31% N", "nominal_atomic_percent": {"Al": 15.63, "N": 18.88, "O": 42.03, "Si": 23.45}, "how_its_cells_were_made": "The learned potential PET-MAD-S 1.6 cooled 6 melts of about 99 atoms (starting temperature 3900 to 4300 K) at 86 to 95 K/ps, with its pressure corrected to DFT's, to 45% of their starting temperature, and then to 300 K in a few ps. VASP, in r²SCAN+rVV10 without spin, then relaxed each glass's atoms and volume at 0 K. Springs kept the hot anions from pairing. So fast a quench leaves more disorder than a real glass has, and the composition may really crystallise or unmix.", "cell": "Number 3 of 6. One cell's values scatter about the glass's.", "atoms_in_the_cell": {"Al": 15, "N": 19, "O": 42, "Si": 24}, "structure": {"method": "A learned potential's quench, last relaxed in r²SCAN+rVV10 by our DFT code.", "cubic_cell_side_angstrom": 10.708, "positions_angstrom": {"Al": [[5.66, 5.57, 4.49], [7.07, 10.2, 9.27], [0.86, 6.38, 9.38], [4.56, 4.86, 1.53], [3.37, 1.77, 8.51], [3.49, 5.45, 5.96], [0.9, 7.05, 2.11], [0.2, 0.86, 7.08], [7.5, 0.83, 4.84], [3.65, 8.86, 2.42], [0.66, 3.86, 5.6], [4.84, 8.56, 5.36], [1.4, 1.6, 4.36], [4.43, 0.53, 3.71], [4.41, 4.79, 9.09]], "N": [[9.29, 7.28, 6.18], [4.66, 4.03, 5.03], [8.24, 8.85, 8.33], [0.68, 3.23, 3.73], [3.81, 8.2, 0.7], [6.3, 10.51, 7.71], [3.29, 4.02, 2.55], [0.04, 10.22, 9.9], [3.98, 5.83, 7.65], [5.4, 2.07, 3.08], [3.15, 1.7, 4.23], [10.29, 7.48, 8.83], [8.24, 5.59, 7.68], [9.61, 4.41, 5.31], [4.41, 1.83, 7.02], [10.57, 9.72, 6.96], [8.77, 1.8, 3.91], [3.16, 0.29, 9.92], [5.54, 10.49, 5.03]], "O": [[2.51, 7.35, 9.09], [1.39, 5.77, 3.08], [9.12, 3.67, 2.38], [1.22, 2.01, 10.39], [1.83, 8.52, 2.59], [3.77, 8.57, 6.85], [1.66, 0.99, 8.13], [8.34, 0.6, 10.0], [5.61, 5.92, 2.68], [3.82, 5.62, 0.04], [0.79, 4.65, 9.35], [7.54, 3.01, 8.83], [4.41, 6.72, 5.01], [3.35, 9.39, 4.22], [9.63, 1.62, 7.97], [1.42, 6.77, 0.42], [5.73, 9.89, 10.54], [8.84, 9.56, 1.35], [9.61, 9.02, 4.02], [6.43, 8.18, 6.18], [1.01, 8.2, 5.11], [6.1, 5.13, 9.46], [9.94, 1.15, 1.41], [8.2, 10.25, 5.81], [7.29, 5.62, 4.95], [5.21, 1.58, 0.33], [6.57, 1.95, 5.9], [6.42, 7.51, 0.71], [4.03, 10.55, 1.93], [9.98, 7.35, 1.94], [5.25, 8.41, 3.02], [5.08, 7.85, 9.06], [3.59, 3.3, 9.2], [5.89, 3.9, 1.1], [0.9, 4.08, 1.16], [9.64, 3.06, 10.26], [7.47, 1.75, 1.4], [1.89, 4.9, 5.98], [0.68, 2.07, 5.94], [6.1, 4.16, 7.13], [0.98, 10.65, 4.08], [7.67, 7.72, 2.98]], "Si": [[10.17, 8.63, 5.58], [1.71, 9.25, 4.11], [7.08, 4.53, 8.37], [1.49, 0.56, 9.73], [5.49, 0.64, 6.51], [5.28, 8.27, 10.58], [9.06, 8.45, 2.61], [0.51, 3.48, 10.44], [3.9, 7.44, 7.96], [5.97, 2.38, 1.54], [4.36, 0.25, 0.36], [8.59, 5.67, 5.88], [4.05, 2.99, 3.69], [2.95, 7.02, 10.66], [7.28, 9.37, 6.83], [6.27, 7.39, 2.33], [9.59, 3.39, 3.94], [8.8, 2.05, 2.21], [9.54, 10.67, 0.4], [10.14, 9.18, 8.52], [8.82, 2.16, 9.21], [5.36, 3.06, 6.28], [1.58, 4.24, 2.63], [8.89, 7.16, 7.89]]}}, "density": {"method": "The volume that VASP's r²SCAN+rVV10 gave after the learned potential's quench.", "known_error": "It was 4% from the measured density (root mean square) in 45 oxide glasses and dense films.", "g_per_cm3": 2.73}, "thermal_conductivity": {"method": "Calculated by the harmonic theory of Allen and Feldman, in r²SCAN+rVV10 without spin, by our plane-wave PAW DFT code. That relaxed the cell's atoms again at its volume, to 0.003 eV/Å, and found its force constants by perturbation theory, at 500 eV and Γ. They were interpolated to 4×4×4 wavevectors, with the long-ranged forces of the Born charges. A mode's diffusivity sums its couplings to the others by the heat flux, and we gave that sum's delta function a Gaussian's standard deviation of 1.6 meV, which is four spacings of the lower half of the modes. The modes have Bose–Einstein statistics, and the structure is frozen at every temperature. Anharmonicity, the long free paths of sound waves, any electrons' heat and a film's interfaces are left out.", "known_error": "It usually reads low, and it failed its check on films. For about 55 bulk oxide glasses at room temperature, it gave a median 0.8 of the measured value, and 0.65 to 1.1 for eight in ten. About a quarter of those were measured as diffusivities, which we multiplied by our own heat capacities. For 19 oxide and nitride films the median was 0.8 too, but that range was 0.5 to 1.6, and it predicted the changes between one laboratory's films no better than assuming none. In–Zn and In–Ga–Zn oxides read 0.45 to 0.75, and no oxide of Hf or Zr could be checked. Other temperatures are nearly unchecked, and the cold values can be much lower still, as Si₃N₄'s was at 100 K.", "at_300_k_w_per_m_k": 1.16, "along_x_y_and_z_at_300_k_w_per_m_k": [1.15, 1.22, 1.1], "by_temperature_w_per_m_k": {"100 K": 0.487, "150 K": 0.738, "200 K": 0.922, "250 K": 1.06, "300 K": 1.16, "400 K": 1.29, "500 K": 1.38, "600 K": 1.43}}, "dielectric_response": {"method": "Perturbation theory in r²SCAN+rVV10 by our DFT code, on a shifted 2×2×2 mesh, with the ions' part from the harmonic modes at Γ. One soft mode can dominate that part in a cell.", "known_error": "These weren't themselves checked against measurements. In 356 oxide cells both constants were a median 2% above those of a method in VASP, whose static constant erred by about 25% against measured oxides. That one was 1.6 to 1.8 times too high for five of nine films with much La or Zr, and only 0.4 to 0.6 of the four highest measured constants, those of Nb₂O₅, SrTa₂O₆, LaLuO₃ and a bismuth borate.", "electronic_dielectric_constant": 2.91, "static_dielectric_constant": 6.45, "mean_born_charges_e": {"Al": 2.74, "N": -2.13, "O": -1.8, "Si": 3.12}}, "run_times": ["r²SCAN+rVV10 relaxation, perturbation theory with a field and Allen–Feldman sums in our DFT code (100 atoms): 396 s on 16 vCPUs (AMD EPYC)."]}